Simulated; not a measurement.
{"formula": "ZnInGaTe2S2", "space_group": "C2", "property": "band gap under pressure", "method": {"name": "r²SCAN+rVV10, from cells of slightly less and more volume with the shape and atoms relaxed, at 0 K", "program": "dft", "known_error": "In our tests of r²SCAN on nine mostly stiff crystals without moments, the gap's dE/d ln V was on average 1.0 eV from the measured one and its dE/dP 7 meV per GPa, though a soft crystal's error per GPa can be many times that."}, "notes": ["The slopes leave out spin–orbit coupling, which can change them.", "The remaining notes are on the crystal's structure and ground state.", "The gap in r²SCAN+rVV10 is typically 20 to 30% too narrow, by our tests."], "caution": "Some of these results are doubtful; see the notes after them.", "values": {"gap_slope_with_pressure_meV_per_GPa": null, "gap_slope_with_log_volume_eV": null, "least_direct_gap_slope_with_log_volume_eV": null, "hydrostatic_bulk_modulus_GPa": 40.0}, "structure": {"cell": {"a": 8.082, "b": 10.972, "c": 5.886, "beta": 133.28}, "sites": [["Zn", "2a", 0, 0, 0], ["In", "2a", 0, 0.5076, 0], ["Ga", "2b", 0, 0.7772, 0.5], ["Te", "4c", 0.2146, 0.1536, 0.4738], ["S", "4c", 0.2259, 0.8799, 0.9693]], "relaxed_in": "r²SCAN+rVV10", "starting_structure": "a calculated one from the Open Quantum Materials Database"}, "ground_state": {"method": "r²SCAN+rVV10", "program": "dft", "energy_above_hull_meV_per_atom": 62, "band_gap_eV": 1.35, "band_gap_with_spin_orbit_eV": 1.26, "magnetic_order": "none"}, "notes_on_the_results": {"notes": ["With 2% less and more volume (steps of 0.02 in ln V), and the shape and atoms relaxed, the pressure changes by +0.83 and −0.77 GPa, which is a bulk modulus of 40.0 GPa. Each 1% of volume changes a by 0.23%, b by 0.41% and c by 0.32%, and the angles too.", "The r²SCAN+rVV10 gap changes by +2 meV when squeezed and by −20 meV when stretched. Those make no single slope. The squeezed side alone gives a dE/d ln V of −0.08 eV and the stretched side −0.99, and neither counts as a result.", "The least direct gap changes by +30 meV when squeezed and by −39 meV when stretched. Those make no single slope. The squeezed side alone gives a dE/d ln V of −1.51 eV and the stretched side −1.94, and neither counts as a result."]}, "run_times": {"this_property": ["r²SCAN+rVV10 relaxation in a fixed cell, 9 runs (7 atoms, 200 k-points): from 5 s (1 step) to 28 s (5 steps) on 16 vCPUs, summing to 2.4 min.", "r²SCAN+rVV10 single point with band energies, 3 runs (7 atoms): from 18 s (60 k-points, bands at 51 k-points) to 21 s (60 k-points, bands at 73 k-points) on 4 vCPUs (Intel Xeon), summing to 57 s.", "Together these used 42 vCPU-minutes."]}}